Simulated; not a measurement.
{"formula": "Li2W2O7", "space_group": "P-1", "property": "relaxed structure and formation energy", "method": {"name": "r²SCAN", "program": "our DFT code", "known_error": "On oxides and halides in our tests, it missed measured formation enthalpies by 0.07 eV per atom and volumes by 1% on average. Its competing phases and elements may have used one too. Put on one zero, their energies agreed within 0.13 meV per atom in nine of ten, but about one magnetic run in fifty ended in another state."}, "notes": ["The values with spin–orbit coupling rest on a further run, with no atom moved. All the others leave it out. In our tests on six compounds, our DFT code and VASP differed by 0.01 eV per atom on average in the coupling's effect on the formation energy.", "The hull is built from a list of measured and predicted phases of these elements, in the same method. Most of those were relaxed by a learned potential and then loosely by DFT, which in a few left the potential's cell as it was.", "In our tests the cohesive energies of 22 transition metals missed by 0.4 eV per atom on average, and a compound carries its elements' errors in proportion.", "A label such as Li1 counts that element's sites, in the structure's order.", "The formation energy is relative to bcc Li, bcc W and O₂ molecules.", "In a wide-gap oxide of Ti, V, Nb, Ta, Mo or W, the gap in r²SCAN is typically 0 to 15% below the measured edge of absorption, by our tests."], "caution": "Some of these results are doubtful; see the notes after them.", "values": {"formation_energy_eV_per_atom": -2.385, "energy_above_hull_meV_per_atom": 0, "cohesive_energy_eV_per_atom": 5.93, "band_gap_eV": 4.06, "gap_is_direct": false, "least_direct_gap_eV": 4.12, "density_g_per_cm3": 6.03, "volume_Å3_per_atom": 12.36, "magnetic_order": "none", "formation_energy_with_spin_orbit_eV_per_atom": -2.375, "band_gap_with_spin_orbit_eV": 4.03, "least_direct_gap_with_spin_orbit_eV": 4.09, "dimensions_of_bonding": 3, "is_polar": false, "nearest_neighbours_Å": {"W–O": 1.73, "Li–O": 1.91}, "neighbours": {"Li1": "4 O at 1.97 to 2.03 Å [LiO₄, with angles of 94 to 128°]", "Li2": "4 O (1 at 1.91, 2 at 1.95 and 1 at 2.04 Å) [LiO₄, with angles of 93 to 137°]", "W1 and W2": "6 O at 1.73 to 2.29 Å [WO₆ octahedron, uneven bonds, angles 71 to 106°]", "O1": "2 W at 1.91 and 2.01 Å and 1 Li at 2.03 Å", "O2": "1 W at 1.73 Å and 1 Li at 1.91 Å", "O3": "3 W (1 at 1.91, 1 at 2.12 and 1 at 2.18 Å)", "O4 and O5": "1 W at 1.76 Å and 2 Li at 1.95 to 2.04 Å", "O6 and O7": "2 W (1 at 1.81 to 1.82 and 1 at 2.25 to 2.29 Å) and 1 Li at 1.95 to 1.98 Å"}, "shortest_distances_of_other_pairs_Å": {"Li–Li": 3.07, "W–W": 3.23, "Li–W": 3.27}, "lowest_mixture_of_other_formulas": [{"formula": "Li2WO4", "space_group": "R-3", "share_of_atoms": 0.636, "formation_energy_eV_per_atom": -2.422, "structure_is_from": "the Materials Project"}, {"formula": "WO3", "space_group": "Pbcn", "share_of_atoms": 0.364, "formation_energy_eV_per_atom": -2.313, "structure_is_from": "the Materials Project"}], "energy_above_that_mixture_meV_per_atom": -3}, "measured": ["Measured at an unlisted temperature: a = 5.037 Å, b = 7.050 Å, c = 8.283 Å, α = 69.71°, β = 77.87° and γ = 85.40° (Okada et al., Acta Crystallographica B 31, 1451, 1975; COD 2106564). The relaxed volume is 0.8% larger. In the measured cell, the relaxed fractional coordinates put every atom within 0.12 Å of its measured place.", "Measured: band gap 4.03 eV (powder, UV-Vis diffuse reflectance).", "Measured: optical gap 4.03 eV (powder, absorption onset in UV-Vis diffuse reflectance).", "Measured: volume 12.26 Å³/atom (diffraction)."], "structure": {"cell": {"a": 5.06, "b": 7.049, "c": 8.33, "alpha": 69.66, "beta": 77.44, "gamma": 84.82}, "sites": [["Li", "2i", 0.3093, 0.2394, 0.4046], ["Li", "2i", 0.1409, 0.5024, 0.7666], ["W", "2i", 0.1873, 0.9507, 0.8354], ["W", "2i", 0.3017, 0.7466, 0.3221], ["O", "2i", 0.0497, 0.1063, 0.6323], ["O", "2i", 0.0799, 0.7118, 0.8679], ["O", "2i", 0.1801, 0.9144, 0.0749], ["O", "2i", 0.1789, 0.5217, 0.3201], ["O", "2i", 0.3553, 0.6868, 0.5362], ["O", "2i", 0.3529, 0.2522, 0.7999], ["O", "2i", 0.4607, 0.0623, 0.266]], "relaxed_in": "r²SCAN", "before_relaxation": {"source": "a calculated one from the Materials Project", "space_group": "P-1", "cell": {"a": 5.262, "b": 6.933, "c": 8.706, "alpha": 70.16, "beta": 76.33, "gamma": 85.05}, "sites": [["Li", "2i", 0.093, 0.2279, 0.3594], ["Li", "2i", 0.3653, 0.5576, 0.7511], ["W", "2i", 0.1974, 0.9616, 0.8355], ["W", "2i", 0.2906, 0.756, 0.3128], ["O", "2i", 0.0563, 0.098, 0.6365], ["O", "2i", 0.0949, 0.7132, 0.8555], ["O", "2i", 0.1699, 0.9098, 0.0765], ["O", "2i", 0.226, 0.5076, 0.3094], ["O", "2i", 0.3057, 0.7014, 0.5271], ["O", "2i", 0.3525, 0.2522, 0.7967], ["O", "2i", 0.4485, 0.0728, 0.2512]]}}, "notes_on_the_results": {"notes": ["DFT reaches this structure both by itself and after a learned potential has taken the relaxation's first steps. No distortion of lower symmetry was looked for, except any that an order of spins or orbitals brings, so the crystal may be unstable against one.", "The crystal's relaxation moved far from the starting structure.", "Through its 4 O, Li1 shares corners with 2 Li (Li–O–Li 103 to 106°) and 6 W. Through its 4 O, Li2 shares corners with 2 Li (Li–O–Li 103 to 106°) and 5 W. Through its 6 O, W1 shares edges with 3 W, and corners with 4 Li and 1 W (W–O–W 150°). Through its 6 O, W2 shares edges with 2 W, and corners with 7 Li and 1 W (W–O–W 150°).", "The relaxed crystal is itself among the listed phases, one from the Materials Project, and the Materials Project or the COD lists a sample in its space group.", "No moments survive from a start with parallel spins.", "The band gap is indirect, from the zone-boundary point k = (0.5, 0.5, 0) to the zone-boundary point k = (0.5, 0.5, 0.5). The least direct gap lies at a point near k = (0.44, 0.33, 0.2). Here k is in the reciprocal axes of the conventional cell."]}, "run_times": {"relaxation_and_ground_state": ["The learned potential PET-MAD, first guess at the structure, which DFT may not use (22 atoms): 31 s on 4 vCPUs (AMD EPYC).", "Our DFT code, r²SCAN single point, 3 runs (22 atoms): from 10 s (45 k-points, spin-polarised) to 17 s (160 k-points) on 16 vCPUs (AMD EPYC), summing to 38 s.", "Our DFT code, r²SCAN single point (22 atoms, 24 k-points): 12 s on 4 vCPUs (AMD EPYC).", "Our DFT code, r²SCAN relaxation, 2 runs (22 atoms): 14 s (45 k-points, 7 steps) and 15 s (24 k-points, 14 steps) on 16 vCPUs (AMD EPYC).", "Our DFT code, r²SCAN single point with band energies, 3 runs (22 atoms, 45 k-points): from 9 s (bands at 44 k-points) to 16 s (bands at 156 k-points) on 16 vCPUs (AMD EPYC), summing to 35 s.", "Our DFT code, r²SCAN+SOC single point with band energies (22 atoms, 24 k-points, bands at 15 k-points): 17 s on 16 vCPUs (AMD EPYC).", "Together these used 35 vCPU-minutes."]}}